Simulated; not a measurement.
{"material": "amorphous SiO₂/largely crystalline HfO₂ with an oxide layer of 50% Ag and 50% Lu, at 10.9×10¹⁴ cations/cm²", "family": "thinner and thicker dipole layers between amorphous silica and largely crystalline hafnia", "design": {"dopant": "Lu", "codopant": "Ag", "share": 50, "cations": 12}, "added_cations_1e14_per_cm2": {"Ag": 5.44, "Lu": 5.44}, "method": "Learned potentials made this structure. NEP89 quenched the two films, and PET-MAD relaxed them, and then, with every mass set to 25 u, melted the middle of the stack at 5000 K, held it at 3200 K for 4.5 ps, cooled it to 1400 K in 9 ps and then to 100 K, and relaxed it. r²SCAN at 500 eV (PAW, Γ point, dipole correction) then relaxed it for up to 12 steps, towards 0.12 eV/Å. Atoms tagged 0 stayed where the potentials put them, and those tagged 2 moved as one body. The undoped stacks' and crystalline oxides' values were calculated beforehand in the DFT code, with the same PAW files. A threshold shift is the vacuum step of a blank, which is the same stack with a layer of HfO₂, less this stack's. The blank's layer has as many cations as this one. What HSE06 adds to the blank is taken from a blank with eight. No cell was tested for whether bonds still join the silica to the hafnia.", "check_against_measurements": "At this dose the method failed its check. With La, Al and Y, mean shifts from the blank were 0.37 V off, where predicting no shift gives 0.29, though the three came out in the measured order. From the stack with no layer, which wasn't the check's zero, they were 0.20 V off. The measured values were interpolated or scaled from other doses, and the other elements and quantities are unchecked at this one. No measured shift was compared for Ag. No measured shift was compared for Lu.", "limits": "There is no silicon channel, gate metal or fixed charge, and the layer was put at the interface by hand. The potentials have no explicit long-range electrostatics. PET-MAD's energies favour large dipoles more than r²SCAN's do, so it probably exaggerates differences between layers. The slab's free faces can set its gap. The melt's height is fixed by an assumed volume for each oxide, which the added thickness mostly repeats.", "note": "This is one small glass. Its step scatters from glass to glass by 0.6 to 1.2 V, depending on the layer, so only the mean of many is a prediction. A state's shares are as the DFT code divides it among the atoms, and another division would give other shares.", "zero_of_the_shifts": "The blank only adds HfO₂ to HfO₂, which should shift nothing, yet its vacuum step lies 0.41 ± 0.05 V from that of the stack with no layer, for an unknown cause. So the zero of these shifts is unsure by about that much, and those from the blank were mostly more negative than the measured ones.", "threshold_shift_of_all_cells_V": {"mean": -1.001, "standard_error": 0.092, "cells": 122, "mean_from_the_stack_with_no_layer": -0.573}, "r2SCAN": {"vacuum_step_hafnia_less_silica_eV": -1.379, "slab_gap_eV": 1.941, "highest_filled_state_shares": {"O": 0.37, "Si": 0.0, "Hf": 0.02, "Lu": 0.02, "Ag": 0.58}, "lowest_empty_state_shares": {"O": 0.39, "Si": 0.01, "Hf": 0.03, "Lu": 0.04, "Ag": 0.54}, "threshold_shift_V": -0.511, "largest_force_left_eV_per_angstrom": 1.001, "dopants": {"Ag": {"effective_coordination_number": 2.49, "oxygen_bond_angstrom": 2.269, "share_of_its_oxygens_on_Si": 0.21, "share_of_its_oxygens_on_Hf": 0.57}, "Lu": {"effective_coordination_number": 4.55, "oxygen_bond_angstrom": 2.177, "share_of_its_oxygens_on_Si": 0.39, "share_of_its_oxygens_on_Hf": 0.52}}, "Si_O_Si_bridges": 41, "oxygens_on_one_Si": 14, "O_O_bonds": 0}, "structure_from_the_learned_potentials": {"cell_angstrom": [10.5, 10.5, 30.0], "elements": "O Si O O O O O O Si Si O O O Si O O O Si O O Si O O O Si Si O Si Si Si Si O O O O O O Si Si O Si O Si O O O O O Si Si O O O Si O O O Si O O Si O Si O O Si Si O O O O O Hf O O O Hf O O O O O O O O O Hf O Hf O O O O O O O Hf O O O O O Hf O Hf O O O Hf O Hf Hf Hf O O O Hf O Hf Hf O O O Hf Hf O Hf O Hf O O Hf O O O Hf O Hf Hf Hf O Hf O O Lu O O Ag O Ag O Lu Ag Lu O Lu Lu O Ag O Ag Lu O O Ag O O O", "tags": "110000110001111101010001101100011000100010010101110001001001010101101000212111222211222212122122111221111212222212121111211221222122111112122111111111111111111111111111", "positions_angstrom": [[0.489, 4.389, 11.954], [0.797, 1.14, 9.417], [7.84, 9.416, 5.758], [8.157, 5.403, 7.548], [1.144, 0.239, 6.005], [3.814, 4.537, 5.746], [7.013, 8.724, 10.372], [6.882, 0.899, 9.725], [5.002, 1.686, 6.281], [2.759, 5.348, 6.708], [5.724, 2.92, 5.535], [5.953, 1.372, 12.469], [4.847, 10.096, 10.502], [5.067, 0.036, 12.139], [6.596, 6.849, 12.478], [6.088, 9.39, 12.73], [7.448, 3.324, 9.056], [9.965, 3.609, 10.962], [1.737, 1.59, 8.127], [2.959, 4.228, 11.011], [8.158, 5.497, 5.92], [0.932, 2.723, 5.807], [3.029, 6.828, 6.127], [9.376, 4.762, 9.959], [6.968, 0.707, 16.294], [9.995, 9.21, 8.811], [9.904, 8.774, 10.355], [1.885, 5.288, 11.727], [6.322, 9.556, 6.324], [4.019, 7.942, 6.743], [8.679, 4.283, 8.598], [5.178, 5.533, 10.094], [7.716, 3.434, 14.154], [1.177, 5.092, 6.607], [6.14, 9.698, 7.942], [0.122, 8.522, 5.762], [9.616, 0.378, 12.396], [4.744, 5.787, 8.605], [5.435, 4.437, 5.989], [9.903, 0.354, 8.86], [7.072, 8.333, 11.993], [5.652, 0.36, 5.664], [0.051, 3.935, 6.385], [8.796, 2.908, 11.778], [9.838, 3.474, 7.78], [5.168, 2.934, 10.272], [8.956, 8.503, 7.798], [1.606, 0.238, 10.511], [9.866, 9.315, 11.925], [6.221, 2.294, 9.193], [4.578, 7.365, 8.179], [5.369, 8.294, 5.911], [9.338, 4.465, 5.431], [5.013, 6.431, 12.819], [8.583, 6.984, 5.52], [2.973, 9.179, 6.652], [0.345, 2.489, 10.198], [1.333, 9.26, 6.609], [5.412, 1.902, 7.826], [5.056, 4.762, 12.446], [9.041, 8.372, 6.176], [5.362, 1.052, 16.066], [1.845, 1.586, 6.508], [8.602, 8.458, 12.514], [5.596, 4.886, 7.552], [4.569, 4.268, 10.97], [6.217, 9.915, 9.568], [3.397, 1.702, 6.098], [0.873, 9.022, 12.483], [3.217, 5.222, 8.291], [0.969, 8.95, 8.166], [6.674, 5.241, 5.291], [6.444, 7.759, 24.283], [5.18, 4.075, 15.89], [10.4, 6.02, 24.656], [2.63, 9.951, 17.258], [5.295, 2.885, 17.387], [9.133, 4.207, 19.03], [2.342, 9.516, 24.704], [5.147, 9.508, 24.653], [2.661, 4.261, 22.88], [10.441, 4.272, 22.693], [4.268, 9.616, 20.972], [3.128, 2.494, 17.165], [2.343, 6.01, 24.698], [7.916, 0.762, 22.892], [6.442, 0.759, 24.28], [7.588, 9.512, 24.709], [10.431, 4.448, 20.55], [10.447, 0.763, 22.696], [6.405, 6.022, 20.216], [10.393, 2.523, 24.647], [2.666, 0.761, 22.888], [9.201, 7.728, 18.853], [5.197, 7.753, 22.695], [7.919, 7.766, 22.899], [2.913, 9.699, 19.147], [7.848, 0.768, 14.917], [4.388, 0.992, 18.927], [5.19, 4.258, 22.687], [2.336, 2.515, 24.698], [4.187, 4.037, 18.869], [5.404, 0.938, 20.66], [9.443, 0.791, 18.872], [2.876, 2.521, 19.24], [10.449, 7.777, 22.704], [1.17, 3.441, 19.355], [7.913, 4.267, 22.886], [3.781, 6.01, 23.17], [7.584, 2.512, 24.698], [9.031, 6.016, 23.183], [1.193, 4.264, 24.276], [10.373, 7.644, 20.507], [5.196, 0.755, 22.692], [1.918, 0.918, 20.009], [5.146, 6.004, 24.648], [5.076, 7.605, 20.505], [7.108, 0.548, 19.783], [8.075, 9.488, 18.899], [7.801, 1.813, 13.099], [5.142, 2.511, 24.645], [9.149, 6.016, 21.082], [1.113, 9.138, 19.953], [1.199, 7.766, 24.286], [1.193, 0.765, 24.281], [4.035, 5.912, 21.109], [3.782, 9.512, 23.175], [7.589, 6.009, 24.707], [9.026, 2.516, 23.173], [9.229, 9.497, 20.994], [10.398, 9.524, 24.667], [3.777, 2.512, 23.169], [3.985, 2.547, 21.041], [6.587, 2.699, 20.805], [6.548, 8.434, 19.437], [8.018, 2.442, 19.311], [7.993, 5.865, 16.484], [6.439, 4.26, 24.275], [0.019, 0.561, 20.514], [9.035, 9.516, 23.187], [2.667, 7.764, 22.891], [5.355, 4.364, 20.499], [9.461, 2.431, 20.978], [2.338, 5.52, 13.248], [3.202, 4.688, 14.889], [1.679, 6.609, 10.859], [6.61, 3.935, 18.631], [2.35, 6.356, 18.164], [2.269, 2.568, 14.365], [0.295, 3.669, 14.28], [1.715, 5.859, 16.042], [3.108, 0.886, 15.755], [1.019, 3.913, 17.154], [7.874, 5.907, 18.656], [7.262, 1.973, 17.333], [1.514, 0.722, 12.818], [6.784, 5.099, 14.951], [1.456, 10.388, 14.798], [10.068, 5.967, 16.11], [4.051, 7.451, 12.073], [1.737, 8.245, 15.668], [2.477, 8.498, 11.168], [3.706, 7.857, 19.092], [7.438, 9.862, 17.054], [9.931, 0.214, 15.219], [3.562, 0.001, 12.725], [4.925, 6.24, 14.427], [1.03, 6.084, 20.088]]}, "structure_after_r2SCAN": {"cell_angstrom": [10.5, 10.5, 30.0], "elements": "O Si O O O O O O Si Si O O O Si O O O Si O O Si O O O Si Si O Si Si Si Si O O O O O O Si Si O Si O Si O O O O O Si Si O O O Si O O O Si O O Si O Si O O Si Si O O O O O Hf O O O Hf O O O O O O O O O Hf O Hf O O O O O O O Hf O O O O O Hf O Hf O O O Hf O Hf Hf Hf O O O Hf O Hf Hf O O O Hf Hf O Hf O Hf O O Hf O O O Hf O Hf Hf Hf O Hf O O Lu O O Ag O Ag O Lu Ag Lu O Lu Lu O Ag O Ag Lu O O Ag O O O", "tags": "110000110001111101010001101100011000100010010101110001001001010101101000212111222211222212122122111221111212222212121111211221222122111112122111111111111111111111111111", "positions_angstrom": [[0.475, 4.509, 11.868], [0.815, 1.125, 9.403], [7.84, 9.416, 5.758], [8.157, 5.403, 7.548], [1.144, 0.239, 6.005], [3.814, 4.537, 5.746], [7.063, 8.722, 10.337], [6.889, 0.89, 9.718], [5.002, 1.686, 6.281], [2.759, 5.348, 6.708], [5.724, 2.92, 5.535], [6.074, 1.24, 12.395], [4.87, 10.041, 10.518], [5.152, -0.071, 12.153], [6.63, 6.742, 12.331], [6.151, 9.256, 12.732], [7.448, 3.324, 9.056], [10.033, 3.637, 10.898], [1.737, 1.59, 8.127], [2.956, 4.252, 11.029], [8.158, 5.497, 5.92], [0.932, 2.723, 5.807], [3.029, 6.828, 6.127], [9.403, 4.791, 9.92], [7.214, -0.088, 15.677], [9.995, 9.21, 8.811], [9.931, 8.676, 10.304], [1.877, 5.356, 11.689], [6.322, 9.556, 6.324], [4.019, 7.942, 6.743], [8.679, 4.283, 8.598], [5.176, 5.523, 10.093], [7.956, 3.057, 14.038], [1.177, 5.092, 6.607], [6.14, 9.698, 7.942], [0.122, 8.522, 5.762], [9.726, 0.273, 12.167], [4.744, 5.787, 8.605], [5.435, 4.437, 5.989], [9.903, 0.354, 8.86], [7.14, 8.24, 11.934], [5.652, 0.36, 5.664], [0.051, 3.935, 6.385], [8.825, 2.865, 11.607], [9.838, 3.474, 7.78], [5.16, 2.917, 10.267], [8.956, 8.503, 7.798], [1.658, 0.186, 10.432], [9.951, 9.17, 11.873], [6.223, 2.288, 9.186], [4.578, 7.365, 8.179], [5.369, 8.294, 5.911], [9.338, 4.465, 5.431], [5.054, 6.414, 12.824], [8.583, 6.984, 5.52], [2.973, 9.179, 6.652], [0.432, 2.489, 10.19], [1.333, 9.26, 6.609], [5.412, 1.902, 7.826], [5.048, 4.708, 12.442], [9.041, 8.372, 6.176], [5.656, 0.309, 15.391], [1.845, 1.586, 6.508], [8.662, 8.354, 12.457], [5.596, 4.886, 7.552], [4.56, 4.256, 10.949], [6.231, 9.901, 9.559], [3.397, 1.702, 6.098], [0.939, 8.834, 12.415], [3.217, 5.222, 8.291], [0.969, 8.95, 8.166], [6.674, 5.241, 5.291], [6.64, 6.797, 23.559], [5.29, 3.555, 15.291], [10.596, 5.059, 23.932], [3.019, 8.701, 16.469], [5.511, 2.18, 16.613], [9.331, 3.269, 18.362], [2.538, 8.555, 23.979], [5.343, 8.546, 23.928], [2.857, 3.3, 22.155], [10.638, 3.31, 21.969], [4.479, 8.637, 20.273], [3.46, 1.508, 16.414], [2.539, 5.049, 23.973], [8.113, -0.2, 22.168], [6.639, -0.202, 23.555], [7.785, 8.551, 23.985], [10.683, 3.515, 19.838], [10.644, -0.198, 21.972], [6.629, 5.025, 19.83], [10.589, 1.562, 23.923], [2.863, -0.2, 22.164], [9.524, 6.86, 18.159], [5.394, 6.792, 21.97], [8.116, 6.805, 22.174], [3.16, 8.677, 18.434], [8.214, 0.223, 14.436], [4.539, -0.09, 18.234], [5.386, 3.296, 21.962], [2.533, 1.554, 23.974], [4.362, 3.113, 18.146], [5.579, -0.038, 19.938], [9.651, -0.152, 18.107], [3.086, 1.564, 18.44], [10.646, 6.816, 21.979], [1.394, 2.481, 18.667], [8.11, 3.306, 22.162], [3.977, 5.049, 22.446], [7.78, 1.551, 23.974], [9.228, 5.055, 22.458], [1.389, 3.303, 23.552], [10.662, 6.71, 19.807], [5.392, -0.207, 21.967], [2.077, -0.036, 19.133], [5.342, 5.042, 23.924], [5.343, 6.625, 19.853], [7.296, -0.492, 19.136], [8.273, 8.523, 18.186], [8.024, 1.493, 12.863], [5.338, 1.55, 23.921], [9.354, 5.093, 20.332], [1.43, 8.182, 19.384], [1.395, 6.805, 23.562], [1.39, -0.196, 23.557], [4.206, 4.977, 20.376], [3.979, 8.55, 22.451], [7.785, 5.048, 23.983], [9.223, 1.555, 22.449], [9.458, 8.564, 20.262], [10.595, 8.563, 23.943], [3.973, 1.55, 22.444], [4.153, 1.581, 20.291], [6.752, 1.711, 20.108], [6.864, 7.252, 18.66], [8.193, 1.565, 18.663], [8.038, 5.433, 16.113], [6.635, 3.299, 23.55], [0.232, -0.371, 19.788], [9.232, 8.555, 22.463], [2.864, 6.802, 22.167], [5.524, 3.398, 19.811], [9.66, 1.45, 20.269], [2.346, 5.644, 13.208], [3.2, 4.212, 14.476], [1.774, 6.629, 10.737], [6.79, 3.12, 18.031], [2.764, 5.534, 17.474], [2.003, 2.713, 13.619], [-0.133, 3.235, 14.013], [1.69, 4.729, 15.817], [3.48, -0.224, 15.174], [0.736, 2.7, 16.503], [8.045, 5.121, 18.242], [7.452, 1.131, 16.782], [1.466, 0.792, 12.679], [6.877, 4.816, 14.578], [1.467, 10.424, 14.555], [10.161, 5.297, 15.904], [4.103, 7.447, 12.081], [2.214, 7.274, 14.638], [2.553, 8.496, 11.065], [4.025, 6.903, 18.417], [7.616, 9.013, 16.368], [10.206, 0.212, 15.765], [3.672, -0.098, 12.828], [5.044, 6.176, 14.407], [1.28, 5.128, 19.471]]}, "run_times": ["melt and quench of 2 cells with the learned potential PET-MAD, 64 runs (168 atoms): 2,308 to 5,326 s each on 4 vCPUs (AMD EPYC, Intel Xeon).", "r²SCAN relaxation, 125 runs (168 atoms): 147 to 1,434 s each on 16 vCPUs (AMD EPYC, Intel Xeon).", "HSE06 single point, 4 runs (168 atoms): 546 to 1,213 s each on 16 vCPUs (AMD EPYC, Intel Xeon)."]}